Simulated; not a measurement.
{"what": "Modifying a surface, as before an etch: added I, on bare Si(100), with buckled dimers (p(2×2))", "coverage": "10 I atoms in the cell, which is 8.5 per nm², or 5/4 for each (1×1) cell of the unreconstructed face", "series": "The coverage changes, through 2, 4, 6, 8, 10, 12 and 16 in the cell.", "method": "Plane-wave PAW DFT in our DFT code, with a smooth cutoff centred on 570 eV, a Γ-centred 3×3 mesh, a dipole correction, and Gaussian smearing of 0.02 eV, extrapolated to zero. Slabs and gases were relaxed in r²SCAN+rVV10. RPBE, rev-vdW-DF2 and HSE06 are single points on the r²SCAN+rVV10 structures and lattice, and of those only rev-vdW-DF2 has dispersion. The cell keeps the untreated lattice, so a modified layer can be strained. Energies have no zero-point, thermal or spin–orbit terms, and none is a barrier. Each slab's energy had a search for lower electronic states, spin-polarised ones included (a lighter one in HSE06). Each gas is the lowest of a few shapes, in each functional's own lowest spin, which needn't be the measured ground state.", "starting_surface": "H₁₆Si₅₆, over 118.2 Å². The slab was cut from the bulk crystal, with 7 atomic layers and an H-capped back. The lowest 2 layers and their H are held. The p(2×2) buckling stands in for the real face's closely related c(4×2).", "search": "Basin hopping with short anneals, on the learned potentials PET-MAD-XS and PET-MAD-S (1.6), which have no spin, tried 6,333 structures, with the added atoms on the surface, in its bonds and beneath it. From the lowest, 400 more were tried on another learned potential. In at least one round the lowest there didn't count, as part of its layer had come off or stood too high. The lowest structures on like materials and with other added elements were also tried here, first on a learned potential. The surface's own atoms could move, but none was added or lost. A structure didn't count if a molecule had come off, if two like added atoms had bonded, if one lay among the held atoms, or if it stood over 6 Å above the starting top. DFT calculated 20 of them and relaxed 13, with PET-MAD-S choosing the optimiser's steps. The lowest in this cell needn't be the real surface's form, nor one that it can reach.", "known_errors": "This kind's check against measurements passed for structures, and missed for energies and levels. In r²SCAN+rVV10, 25 bond lengths of adatoms on metals, Si and Ge were off by a mean 1.3% (0.03 Å), and the commonest site was right in all 30 layers, though for I on Ni(100) the lowest structure was a rebuilt one, and not the measured overlayer. It overbound H, O, Cl and I on metals by a mean 12% of the bond to the free atom (0.41 eV in 14 cases, against a mark of 8%), and by 28% in the four with a halogen. On those 14, rev-vdW-DF2 erred by 12% and RPBE by 5%. They take the lowest calculated coverage, which can be below the measured one. In r²SCAN+rVV10, eight changes of a work function, ionisation energy or electron affinity were off by a mean 38% (0.51 eV, against a mark of 25%), and 11 of 12 measured signs were right. The largest error was 87% (2.6 eV), for O on diamond, where the search found a rebuilt layer that the real surface needn't have. No binding energy was checked on a semiconductor. Against nine measured enthalpies of reactions among main-group gases, the bare electronic energies were off by a mean 2% (0.16 eV) in r²SCAN+rVV10, 8% in RPBE, 5% in rev-vdW-DF2 and 2% in HSE06. Against four of tungsten's fluorides, which also lack spin–orbit coupling, r²SCAN+rVV10 overbound by a mean 7% (0.9 eV). Removal energies haven't been checked against measurements, and aren't etch rates. They can jump by several eV between coverages, with how well the hole heals. Of about 1,600 whose remaining atoms another calculation also reached, a fifth were over 10% lower with the rest in its lowest known form. RPBE's removal energies can be far below the others'. In one test each on Si, TiN and HfO₂, relaxing the slabs in RPBE at its own volume raised them by 1, 5 and 19% (up to 0.65 eV), which closed under a fifth of that difference. A second search, twice as hard and from another seed, ended over 0.05 eV a cell above or below the first in 3 of 78 plain overlayers, and in 33 of 76 rebuilt layers. Those 33 differed by a median 3% of the mean reaction energy (0.04 eV), and four by over 10%. On the same structures and one k-point, VASP differed from our DFT code by a mean 0.7% in both 173 reaction energies (0.01 eV) and 100 removal energies (0.03 eV). Lower structures can still have been missed. A rebuilt layer's shift of levels depends on the structure that its search ended in, which all the methods share. In 76 such layers a second search moved it by a mean 22% (0.24 eV) in r²SCAN+rVV10, and by up to 2 eV, with a change of sign. It moved 78 plain overlayers' shifts by a mean 4%, and seven of those by 0.05 to 0.5 eV.", "lowest_structure_in_r²SCAN+rVV10": "Back bonds broken in the cell: 4. Added atoms that lie beneath a neighbour: 0. Atoms other than H, N, O, S and halogens that lie over 1.2 Å from the starting places that they best match: 6 Si (up to 4.0 Å; 1 lifted by over 1.5 Å, and at most 2.4). New bonds among the surface's own atoms: 2 Si–Si. DFT also reached a lower structure, which doesn't count, as I₂ had come off it. The lowest that doesn't count lies 1.14 eV a cell below this one (8% of the first reaction's size).", "reaction_energies_eV (negative is downhill)": [{"reaction": "1/2 I₂(g) → I(surface)", "mean_from_the_starting_surface": {"r²SCAN+rVV10": -1.46, "RPBE": -0.86, "rev-vdW-DF2": -1.33, "HSE06": -1.19}, "methods_on_its_sign": "they agree", "mean_from_8_to_10_in_the_cell": {"r²SCAN+rVV10": 0.41, "RPBE": 0.85, "rev-vdW-DF2": 0.34, "HSE06": 0.74}}, {"reaction": "I(g) → I(surface)", "mean_from_the_starting_surface": {"r²SCAN+rVV10": -2.51, "RPBE": -1.86, "rev-vdW-DF2": -2.45, "HSE06": -2.22}, "methods_on_its_sign": "they agree"}, {"reaction": "HI(g) → I(surface) + 1/2 H₂(g)", "mean_from_the_starting_surface": {"r²SCAN+rVV10": -1.41, "RPBE": -0.83, "rev-vdW-DF2": -1.32, "HSE06": -1.11}, "methods_on_its_sign": "they agree"}], "taking_off_an_atom": {"about": "The energy to take one atom of the surface into the gas, alone or with ligands from within 5 Å. PET-MAD-S ranked up to 12 unlike atoms that have enough within that reach, mostly with only their own and the nearest others, and DFT relaxed what the easiest of those left behind. That had no further search, so each value is an upper bound on its reaction's energy in this cell. A lone atom was taken from a modified site. Bonds and moves are net changes, since a like atom can drop into the hole. Only these products were tried.", "from_this_surface": [{"leaves_as": "SiI₃(g)", "its_unpaired_electrons_in_r²SCAN+rVV10": 1, "energy_eV": {"r²SCAN+rVV10": 1.5, "RPBE": -0.31, "rev-vdW-DF2": 1.44, "HSE06": 0.65}, "methods_on_the_sign": "they disagree, though the two with dispersion agree", "bonds_cut": {"Si–Si": 1}, "net_bonds_gained_by_the_rest": {"Si–I": 1}, "its_ligands": "It had 3 of its 3 ligands already.", "atoms_tried": 9, "largest_move_of_the_rest_Å": 2.31}, {"leaves_as": "SiI₂(g)", "its_unpaired_electrons_in_r²SCAN+rVV10": 0, "energy_eV": {"r²SCAN+rVV10": 0.97, "RPBE": -0.58, "rev-vdW-DF2": 0.74, "HSE06": 0.19}, "methods_on_the_sign": "they disagree, though the two with dispersion agree", "bonds_cut": {"Si–Si": 1, "Si–I": 1}, "net_bonds_gained_by_the_rest": {"Si–I": 1}, "its_ligands": "It had 2 of its 2 ligands already.", "atoms_tried": 9, "largest_move_of_the_rest_Å": 2.12}, {"leaves_as": "SiI₄(g)", "its_unpaired_electrons_in_r²SCAN+rVV10": 0, "energy_eV": {"r²SCAN+rVV10": 1.56, "RPBE": -0.8, "rev-vdW-DF2": 1.35, "HSE06": 0.38}, "methods_on_the_sign": "they disagree, though the two with dispersion agree", "bonds_cut": {"Si–Si": 1, "Si–I": 1}, "its_ligands": "It had 3 of its 4 ligands, and took 1 from other atoms.", "atoms_tried": 6, "largest_move_of_the_rest_Å": 1.42, "with_the_rest_in_its_lowest_known_form": {"about": "Another calculation reached a lower structure of the remaining atoms, from another starting surface on the same held atoms. Getting there from this one may take several hops, which weren't calculated.", "energy_eV": {"r²SCAN+rVV10": 1.41, "RPBE": -1.22, "rev-vdW-DF2": 1.22, "HSE06": 0.15}}}], "from_the_starting_surface": [{"leaves_as": "Si(g)", "its_unpaired_electrons_in_r²SCAN+rVV10": 2, "energy_eV": {"r²SCAN+rVV10": 6.2, "RPBE": 5.56, "rev-vdW-DF2": 5.83, "HSE06": 6.2}, "methods_on_the_sign": "they agree", "bonds_cut": {"Si–Si": 3}, "atoms_tried": 4, "largest_move_of_the_rest_Å": 0.83}]}, "the_modified_layer": {"about": "All in r²SCAN+rVV10, as means over each group. For the surface's own atoms, two numbers are the values before and after the modification. Bonds are judged by distance. A back bond joins two of the starting surface's atoms, other than H and terminal groups, and counts as broken once it's 25% longer or another atom has gone into it. ICOHP (more negative for a stronger covalent bond, and not a bond energy) and the bond order ICOBI come from our DFT code's own, still provisional projection, and compare only between bonds of the same elements. Bader's charges are left out where their basins are in doubt. Löwdin's depend on the projection, and show only trends.", "added_atoms": [{"atoms": "9 I, bonded to 1 Si", "height_over_those_Å": 1.83, "Bader_charge_e": -0.51, "Löwdin_charge_e": -0.05, "I–Si": {"length_Å": 2.467, "range_Å": [2.43, 2.51], "ICOHP_eV": -5.3, "ICOBI": 0.93}}, {"atoms": "1 I, bonded to 2 Si", "height_over_those_Å": 1.59, "Bader_charge_e": -0.38, "Löwdin_charge_e": 0.28, "I–Si": {"length_Å": 2.605, "ICOHP_eV": -3.92, "ICOBI": 0.73}}], "lowest_and_highest_added_atom_over_the_starting_top_Å": [-0.04, 3.63], "mean_distance_to_the_nearest_like_added_atom_Å": {"I": 3.71}, "the_surface's_atoms": [{"atoms": "8 Si, bonded to 1 I of the added atoms", "rise_Å": 0.0, "Bader_charge_e": [-0.01, 0.35], "change_of_Löwdin_charge_e": 0.1, "back_bonds_an_atom": {"before": 3.2, "kept": 2.5, "broken": 0.8, "new": {"Si": 0.5}}, "kept_back_bonds": {"to": "Si", "length_Å": [2.359, 2.378], "ICOHP_eV": [-5.46, -5.3], "ICOBI": [0.94, 0.89]}}, {"atoms": "1 lifted Si, bonded to 3 I of the added atoms", "rise_Å": 2.41, "Bader_charge_e": [0.32, 1.23], "change_of_Löwdin_charge_e": 0.48, "back_bonds_an_atom": {"before": 3.0, "kept": 1.0, "broken": 2.0}, "kept_back_bonds": {"to": "Si", "length_Å": [2.338, 2.449], "ICOHP_eV": [-5.84, -5.15], "ICOBI": [1.143, 0.93]}}], "broken_back_bonds_in_the_cell": 4}, "levels_eV": {"about": "The edges are the highest filled and lowest empty levels on the mesh, from the vacuum over the top face. The whole slab's are often states of its untreated back, so the upper half's take only levels with a third or more of their weight above about the starting slab's middle, and can jump by 1 eV or more as a level crosses that share. They are a thin slab's, which may be surface states, and aren't the bulk's ionisation energy or electron affinity.", "edges": {"r²SCAN+rVV10": {"before": {"whole_slab": [-5.34, -4.99], "upper_half": [-5.34, -4.99]}, "after": {"whole_slab": [-5.53, -4.74], "upper_half": [-5.53, -4.74]}}, "HSE06": {"before": {"whole_slab": [-5.5, -4.79], "upper_half": [-5.5, -4.79]}, "after": {"whole_slab": [-5.75, -4.63], "upper_half": [-5.75, -4.63]}}}, "rise_of_the_vacuum_level_over_the_held_atoms'_potential": {"r²SCAN+rVV10": 0.43, "RPBE": 0.39, "rev-vdW-DF2": 0.43, "HSE06": 0.52}}, "other_structures": {"others_that_r²SCAN+rVV10_relaxed_to_within_0.01_to_0.2_eV_a_cell": 1}, "structure": {"about": "Relaxed in r²SCAN+rVV10, in Cartesian Å, and without its 48 deepest atoms.", "cell": [[10.872, 0.0, 0.0], [0.0, 10.872, 0.0], [0.0, 0.0, 29.0]], "added": ["I 10.22 6.02 14.85", "I 7.57 3.36 14.84", "I 6.51 7.07 14.62", "I 0.25 2.47 13.42", "I 2.84 6.31 13.34", "I 7.28 10.74 13.34", "I 3.07 10.53 13.12", "I 10.36 9.05 12.66", "I 4.53 3.23 12.65", "I 5.45 8.14 11.18"], "others": ["Si 8.15 5.44 13.63", "Si 8.68 4.91 11.30", "Si 0.58 2.14 11.03", "Si 7.53 0.60 11.01", "Si 2.12 6.06 11.01", "Si 2.32 0.40 10.89", "Si 5.83 2.31 10.78", "Si 0.41 7.76 10.78", "Si 9.51 1.37 9.87", "Si 1.35 4.08 9.87", "Si 6.94 4.14 9.85", "Si 9.45 6.65 9.85", "Si 1.38 9.52 9.60", "Si 4.07 1.33 9.60", "Si 3.92 6.76 9.59", "Si 6.83 9.67 9.59", "Si 5.46 5.39 8.45", "Si 8.20 8.13 8.45", "Si 8.22 2.76 8.41", "Si 10.83 5.37 8.41", "Si 10.76 10.85 8.38", "Si 2.74 2.83 8.38", "Si 2.75 8.23 8.21", "Si 5.35 10.84 8.21"]}, "beyond_DFT": {"method": "The RPA is exact exchange and the random-phase approximation's correlation on PBEsol's orbitals, in our DFT code, as single points without spin on the r²SCAN+rVV10 structures, and rSE adds renormalised single excitations. The slabs have one shifted k-point, or 2×2 where that needed a large correction, and 10 Å or more of vacuum, and the response a cutoff of 200 eV, with our DFT code's own corrections for the mesh and that cutoff. A 2×2 mesh moved three such energies by at most 2%, and six with large corrections by 1 to 22% (about 0.02 eV at most). 400 eV moved three on Si(100) by about 1%. These values haven't been checked against measurements.", "k_mesh": "1×1", "reaction": "1/2 I₂(g) → I(surface)", "mean_from_the_starting_surface_eV": {"RPA": -1.35, "RPA+rSE": -1.43}}, "run_times": ["r²SCAN+rVV10 relaxation of the starting surface in our DFT code, with other functionals' single points (72 atoms): 426 s on 16 vCPUs (AMD EPYC).", "r²SCAN+rVV10 relaxations of a gas in our DFT code, with other functionals' single points, 8 runs (1 to 5 atoms): 29 to 745 s each on 8 vCPUs (AMD EPYC, Intel Xeon).", "r²SCAN+rVV10 relaxations with the treatment undone, in our DFT code (72 atoms): 481 s on 16 vCPUs (AMD EPYC 9755).", "r²SCAN+rVV10 relaxations of the surfaces that products leave behind, in our DFT code, with other functionals' single points, 2 runs (71 to 77 atoms): 1,084 to 5,550 s each on 16 vCPUs (AMD EPYC, Intel Xeon).", "HSE06 single points in our DFT code, from r²SCAN+rVV10's states (71 atoms): 52 s on one H200.", "basin hopping on the learned potentials PET-MAD-XS and PET-MAD-S (1.6), 2 runs (82 atoms): 1,417 to 1,810 s each on 16 vCPUs (AMD EPYC).", "random changes to structures, with no calculation, 2 runs: 5 to 7 s each on 4 vCPUs (Intel Xeon).", "relaxations with a learned potential, and not DFT, 4 runs (82 atoms): 1 to 24 s each on one shared H100.", "r²SCAN+rVV10 relaxations of a coverage's candidates in our DFT code, with other functionals' single points (82 atoms): 3,398 s on 16 vCPUs (Intel Xeon).", "HSE06 single points in our DFT code, from r²SCAN+rVV10's states (82 atoms): 93 s on one H100.", "a look for atoms to remove, on the learned potential PET-MAD-S (1.6): 32 s on 16 vCPUs (AMD EPYC).", "the RPA on PBEsol's orbitals, in our DFT code, 2 runs (2 to 82 atoms): 19 to 54 s each on one H100.", "the RPA on PBEsol's orbitals, in our DFT code (72 atoms): 39 s on one H200."]}